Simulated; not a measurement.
{"formula": "SrIn2O4", "space_group": "Pnma", "property": "relaxed structure and ground state", "method": {"name": "RPBE", "program": "dft", "in_general": "The crystal is relaxed with density functional theory in a plane-wave PAW code, using RPBE, a GGA functional, with spin. DFT starts from a learned potential's guess (PET-MAD or PET-OMat) where that lies near the starting structure, and from the starting structure too where the guess goes far. A few collinear magnetic orders are tried wherever a moment survives, and the relaxation keeps the starting symmetry unless such an order lowers it. All this is at 0 K, for perfectly ordered crystals, without zero-point energy, spin–orbit coupling, a Hubbard U or long-range dispersion forces."}, "values": {"volume_Å3_per_atom": 14.18, "density_g_per_cm3": 6.38, "formation_energy_eV_per_atom": -1.77, "band_gap_eV": 1.74, "least_direct_gap_eV": 1.8, "magnetic_order": "none"}, "structure": {"cell": {"a": 10.081, "b": 3.348, "c": 11.766}, "sites": [["Sr", "4c", 0.2438, 0.25, 0.152], ["In", "4c", 0.0685, 0.25, 0.3886], ["In", "4c", 0.0814, 0.25, 0.8941], ["O", "4c", 0.0816, 0.25, 0.5739], ["O", "4c", 0.294, 0.25, 0.8329], ["O", "4c", 0.3797, 0.25, 0.5224], ["O", "4c", 0.4754, 0.25, 0.2829]], "relaxed_in": "RPBE", "starting_structure": "a measured one from the Crystallography Open Database", "before_relaxation": {"space_group": "Pnma", "cell": {"a": 9.809, "b": 3.265, "c": 11.449}, "sites": [["Sr", "4c", 0.2447, 0.25, 0.1528], ["In", "4c", 0.0708, 0.25, 0.3889], ["In", "4c", 0.0804, 0.25, 0.8936], ["O", "4c", 0.083, 0.25, 0.571], ["O", "4c", 0.296, 0.25, 0.827], ["O", "4c", 0.379, 0.25, 0.519], ["O", "4c", 0.477, 0.25, 0.278]]}}, "measured": ["Measured at an unlisted temperature: a = 9.809 Å, b = 3.265 Å and c = 11.449 Å (Zeitschrift für anorganische und allgemeine Chemie, 1973; COD 2002261). The relaxed volume is 8.3% larger. In the measured cell, the relaxed fractional coordinates put every atom within 0.07 Å of its measured place."], "notes_on_the_results": {"notes": ["Relaxed SrIn₂O₄: space group Pnma, 28 atoms in the primitive cell, 14.18 Å³ per atom, 6.38 g/cm³", "Neighbours: Sr has 8 O at 2.58 to 2.81 Å. In1 and In2 have 6 O at 2.18 to 2.30 Å [InO₆ octahedron, angles 81 to 105°]. O1, O2 and O3 have 3 In at 2.18 to 2.30 Å and 2 Sr at 2.58 to 2.73 Å. O4 has 3 In (2 at 2.20 and 1 at 2.23 Å) and 2 Sr at 2.80 and 2.81 Å. The shortest Sr–In distance is 3.30 Å, Sr–Sr 3.35 Å and In–In 3.35 Å.", "Formation energy: −1.770 eV per atom, from fcc Sr (space group Fm-3m, ferromagnetic in RPBE, unlike the real metal), tetragonal In (space group I4/mmm) and O₂ molecules.", "Magnetism: no moments survive from a start with parallel spins.", "Band gap (RPBE): 1.74 eV, indirect, from a point near k = (0, 0.21, 0.44) to Γ. The least direct gap is 1.80 eV, at Γ. Here k is in the reciprocal axes of the conventional cell."]}, "run_times": {"this_calculation": ["RPBE single point, 2 runs (28 atoms): 20 s (24 k-points, spin-polarised) and 27 s (108 k-points) on 4 vCPUs (AMD EPYC).", "RPBE relaxation (28 atoms, 24 k-points, 6 steps): 28 s on 4 vCPUs (AMD EPYC).", "RPBE single point with band energies, 2 runs (28 atoms, 24 k-points): 12 s (bands at 64 k-points) and 15 s (bands at 38 k-points) on 16 vCPUs.", "RPBE single point with band energies, 2 runs (28 atoms, 24 k-points): 11 s (bands at 13 k-points) and 12 s (bands at 17 k-points) on 4 vCPUs (AMD EPYC).", "Together these used 14 vCPU-minutes."]}}